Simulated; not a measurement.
{"formula": "Cr7Mn", "space_group": "R-3m", "property": "magnetic ground state among collinear orders", "method": {"name": "r²SCAN", "program": "dft", "known_error": "On metals of V to Ni other than oxides and halides in our tests, it told rightly whether a magnet has a net moment or is an antiferromagnet in 82 of 96, made strong magnets' net moments 14% too large on average, and gave moments to 13 of 22 that have no magnetic order. Its competing phases and elements may have used any of our builds. Put on one zero, their energies agreed within 0.13 meV per atom in nine of ten, but about one magnetic run in fifty ended in another state."}, "notes": ["The moments are spins alone, and a site's is that within a sphere whose radius is about 0.4 of its atom's shortest bond.", "A label such as Cr1 counts that element's sites, in the structure's order.", "r²SCAN puts the magnetic metals Cr, Fe and Co too low in energy beside many of their compounds, so one that has been made can seem unstable, most of all where that element is among its competing phases.", "Plain r²SCAN's moments in the antiferromagnetic metals that we tested were about right where the measured ones are large, but 1 to 2 μB too high where those are about 2 μB or less. Plain r²SCAN also gives moments, small or large, to many metals that have no magnetic order.", "r²SCAN's large moments on Cr made several metals' volumes over 5% too large in our tests."], "caution": "Some of these results are doubtful; see the notes after them.", "structure": {"cell": {"a": 8.421, "c": 10.315}, "sites": [["Cr", "6c", 0, 0, 0.1243], ["Cr", "18h", 0.167, 0.833, 0.4585], ["Cr", "18h", 0.1662, 0.8338, 0.9581], ["Mn", "6c", 0, 0, 0.3739]], "relaxed_in": "r²SCAN", "starting_structure": "a calculated one from the Alexandria database"}, "values": {"magnetic_order": "antiferromagnetic", "kind_of_order_is_decided_in_this_method": true, "net_moment_μB_per_formula_unit": 0.0, "site_moments_μB": {"Cr1": [2.54, -2.54], "Cr2": [2.65, -2.65], "Cr3": [2.56, -2.56], "Mn": [3.44, -3.44]}, "list_of_orders": [{"order": "the ground state's order (spins opposed in all of the Cr1–Cr1 pairs at 2.56 Å and all of the Cr1–Cr3 pairs at 2.57 Å)", "energy_meV_per_magnetic_atom": -449}, {"order": "parallel spins on Mn with Cr2 and Cr3 opposed (0.3 to 0.9 μB on Cr)", "energy_meV_per_magnetic_atom": 0}, {"order": "spins opposed in all of the Cr1–Cr1 pairs at 2.56 Å and none of the Cr1–Cr3 pairs at 2.57 Å", "energy_meV_per_magnetic_atom": 96}]}, "ground_state": {"method": "r²SCAN", "program": "dft", "energy_above_hull_meV_per_atom": 18}, "notes_on_the_results": {"notes": ["By their coarse meshes of k-points, the list's energies can be several meV off.", "Spins are opposed in all of the Cr1–Cr1 pairs at 2.56 Å and in all of the Cr1–Cr3 pairs at 2.57 Å. The spins form alternating (101) layers, 1.5 Å apart.", "This is the lowest state found from 85 collinear starts. The list's distances and energies, per Cr or Mn atom, are from rougher runs with fewer k-points, on one structure close to the final one. With the two compared states relaxed and with the full k-points, this state lies 271 meV per Cr or Mn atom below parallel spins."]}}